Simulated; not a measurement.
{"fragment": "CH2OH", "formula": "CH3O", "covered_by": "CO*, 10 in the cell, or 9.1 a nm²", "face": "Ir(211)", "about": "Part of a network of reactions for the thermal atomic layer deposition of Ir on itself. The slab was cut from the crystal at rev-vdW-DF2's lattice (a = 3.859 Å), and is 8.5 Å thick, with its lowest 50% of atoms held. It has (111) terraces three atoms wide, between (100) steps. In rev-vdW-DF2's tests of this slab with Cl, CO and an adatom, a finer k-mesh than the energies' moved an energy of adsorption by up to 0.008 eV (0.4%), a wider cell (where the site was the same) by 0.009 eV (0.5%), and more held layers by 0.02 eV (1.2%), where the percentages are of those energies' mean size.", "method": "Plane-wave PAW DFT in our DFT code. rev-vdW-DF2 made the structures and vibrations, from starts that learned potentials proposed, and r²SCAN+rVV10, optB88-vdW and RPBE are single points on those structures. optB88-vdW is close kin to rev-vdW-DF2, so their agreement shows little. RPBE has no dispersion, so it binds large fragments too weakly, to the slab and to each other. A star marks what is adsorbed. Energies are electronic, with no zero-point energy unless they say so. PET-MAD ran with D3 dispersion. The slab is Ir72, with its lowest 36 atoms held, in a cell of 1.09 nm² by 25 Å, with a dipole correction. Its k-mesh is 2×2 shifted for structures and 3×3 shifted for energies, which are extrapolated from a Gaussian smearing of 0.2 eV. Each energy had a search for lower electronic states. rev-vdW-DF2's also tested for a magnet, and the other methods have spin only where it found one. In a bond or a structure the slab's atoms are marked (s) and the layer's (l), and z is from the slab's highest atom under the layer alone. Atoms count as bonded within 1.22 times the sum of their covalent radii plus 0.1 Å, and hollows of different stacking aren't told apart. Wavenumbers are with the slab held still, so by the reduced mass the stretch of a bond to one of its atoms is too low, by up to about half where that atom is much the lighter. The layer is held still too, so the stretch of a heavy atom's bond to one of its light atoms can be several times too low. The layer's copies are spectators, and whatever the equation names is added to them. Every structure has that same count, which stay whole on the slab but are arranged anew, and its energy is taken against the layer alone, as its own search arranged it, which needn't be the lowest way. What is added can squeeze the spectators into the rest of a small cell, which can cost more than on a wide face at this coverage. Only a metal atom that is added, bare or in a complex, may bond to spectators, and not if one of its ligands is their like. Any other bond to one counts as another species, and so as another step. Whether such a layer would form, or last at a process's temperature, isn't tested here.", "the_layer_alone_in_rev-vdW-DF2": {"copies_by_their_bonds": {"C to 1 Ir": 10}}, "known_errors": ["Against 9 binding energies of H, O and small molecules on Ru, Rh and Ir, derived from measurements, the mean absolute error was 0.33 eV (29% of the mean size) in rev-vdW-DF2, 0.49 (43%) in r²SCAN+rVV10, 0.33 (29%) in optB88-vdW and 0.29 (25%) in RPBE. In rev-vdW-DF2, all of them were too strong. RPBE's error is mostly that of NH₃ and two alkanes, which it binds too weakly or not at all. In rev-vdW-DF2, 7 differences between them of over 0.2 eV (0.61 on average) were 25% off, and 100% had the right sign. So rev-vdW-DF2 missed our pass mark (0.2 eV and 25%, with differences under 50% off and 85% right in sign). Trends between faces are barely tested. No measured case had a halogen, a precursor or a large ligand, or was on Mo or a compound.", "That check is of clean faces. Among spectators only two values were checked, water's binding among O on Ru and CO's barrier to burning among O on Rh (with 0.44 of a layer, against the measured 0.5), and the mean absolute error was 0.18 eV (20% of the mean size) in rev-vdW-DF2, 0.33 (37%) in r²SCAN+rVV10, 0.18 (21%) in optB88-vdW and 0.27 (30%) in RPBE. These are too few for a pass.", "A lower arrangement may exist. A fragment that is no step's reactant has seldom had such a start.", "Of 161 random states and tops on covered faces, a search twice as long from another seed found one lower by over 0.1 eV for 29 (18%), by 1.12 eV at most, and only a higher one for 25. It found one for 1 of the 2 that had none.", "In 14 random cases with no spin in the narrower cells, VASP's r²SCAN+rVV10 gave the saddles' heights over their two ends within 0.008 eV of this program's on average (1.0% of their mean size), and 0.04 eV at worst."], "search": "The learned potential PET-MAD relaxed 68 starts, and then 32 changes to the lowest. Some were set aside, as it bonded to a spectator (9 starts). Another learned potential relaxed the lowest again. DFT relaxed 4 of the proposed structures.", "reaction": "CH4(g) + H2O(g) → CH2OH* + 1.5 H2(g)", "its_energy_eV": {"covered": {"rev-vdW-DF2": 1.29, "r²SCAN+rVV10": 1.19, "optB88-vdW": 1.25, "RPBE": 2.69, "range": "1.50 eV, 93% of their mean size (0.10 eV without RPBE)", "signs": "agree"}, "clean": {"rev-vdW-DF2": 0.23, "r²SCAN+rVV10": 0.16, "optB88-vdW": 0.24, "RPBE": 1.02}}, "rise_from_the_clean_face_eV": {"rev-vdW-DF2": 1.05, "r²SCAN+rVV10": 1.03, "optB88-vdW": 1.01, "RPBE": 1.68, "range": "0.67 eV, 56% of their mean size (0.04 eV without RPBE)", "signs": "agree"}, "in_rev-vdW-DF2": {"bonded": "C to 1 Ir; O to 1 Ir", "bonded_on_the_clean_face": "C to 1 Ir; O to 1 Ir", "bonds_to_the_slab_Å": {"C1–Ir(s)": [2.08], "O4–Ir(s)": [2.18]}, "own_bonds_Å": {"C1–H2": 1.1, "C1–H3": 1.1, "C1–O4": 1.47, "O4–H5": 0.98}, "bader_charge_e": -0.04, "bader_charges_e": {"C1": 0.24, "H2": 0.06, "H3": 0.07, "O4": -1.01, "H5": 0.6}, "work_function_eV": {"the_layer_alone": 6.43, "with_it": 5.97}, "wavenumbers_cm-1": "101 209 226 353 516 594 661 839 1097 1183 1243 1397 2950 3035 3546", "to_the_nearest_spectators_Å": ["H5–O(l) 2.23", "H3–O(l) 2.38", "C1–C(l) 3.03"], "structure_Å": "C1 0.00 0.00 1.97; H2 -0.23 -0.92 2.52; H3 0.83 0.54 2.44; O4 -1.21 0.84 2.03; H5 -1.04 1.66 2.54; Ir(s) 0.42 -0.41 -0.02; Ir(s) -1.62 1.27 -0.06; O(l) -2.66 3.17 2.81; O(l) 1.22 2.86 2.06; C(l) 2.54 -1.64 1.78"}, "doubts": ["Some of these results are doubtful; see the notes after them."], "notes_on_the_results": {"doubts": ["In rev-vdW-DF2 1 of 4 starts of CH2OH* on the clean face didn't stay as they were. The lowest of those became CHOH* + H*, 0.53 eV below the given state, which may be short-lived."]}, "run_times": ["a search for a fragment's layers with the learned potential PET-MAD (116 atoms): 2,679 s on 16 vCPUs (AMD EPYC).", "anneals by molecular dynamics, and relaxations with a learned potential, and not DFT (92 atoms): 145 s on one shared H100.", "relaxations with a learned potential, and not DFT, 2 runs (92 to 97 atoms): 1 to 2 s each on one shared H100.", "rev-vdW-DF2 relaxation of a slab in our DFT code, 9 runs (92 to 97 atoms): 121 to 683 s each on 16 vCPUs (AMD EPYC, Intel Xeon).", "rev-vdW-DF2 single point on a slab in our DFT code, with a search for lower electronic states, 3 runs (92 to 97 atoms): 45 to 1,211 s each on 16 vCPUs (AMD EPYC, Intel Xeon).", "a search for a fragment's poses with the learned potential PET-MAD (77 atoms): 138 s on 16 vCPUs (AMD EPYC).", "a search for a fragment's poses among spectators with the learned potential PET-MAD (97 atoms): 353 s on 16 vCPUs (AMD EPYC).", "r²SCAN+rVV10 single point on a slab in our DFT code, with a search for lower electronic states, 2 runs (92 to 97 atoms): 191 to 243 s each on 16 vCPUs (AMD EPYC).", "optB88-vdW single point on a slab in our DFT code, with a search for lower electronic states, 2 runs (92 to 97 atoms): 72 to 99 s each on 16 vCPUs (AMD EPYC, Intel Xeon).", "RPBE single point on a slab in our DFT code, with a search for lower electronic states, 2 runs (92 to 97 atoms): 74 to 81 s each on 16 vCPUs (AMD EPYC, Intel Xeon).", "rev-vdW-DF2 force constants of an adsorbate by finite differences in our DFT code (97 atoms): 2,813 s on 16 vCPUs (Intel Xeon)."]}